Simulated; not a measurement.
{"formula": "BaGeTeO6", "space_group": "P-6c2", "property": "vacancy", "of": {"defect": "Ge vacancy", "charge": 0}, "method": {"name": "r²SCAN supercell, relaxed in a fixed cell", "program": "dft", "known_error": "In 25 pure metals the vacancy's energy was 0.3 eV from the measured one on average and up to 1.1 eV off, and five vacancies other than O's in compounds with a gap were 0.2 to 1.1 eV too low; no alloy or metallic compound was checked, and of magnetic compounds only two oxides, whose O vacancies were 0.3 and 0.9 eV too high."}, "notes": ["It is in a supercell of 72 atoms that repeats every 10.2 Å.", "In the compound the chemical potential of Ge is at most its element's, and wherever it is lower, the vacancy costs less by as much.", "Only the neutral defect was calculated, though in a crystal with a gap a charged one may cost less.", "The values leave out spin–orbit coupling.", "The remaining notes are on the crystal's structure and ground state.", "The gap in r²SCAN is typically 20 to 30% too narrow, by our tests."], "caution": "Some of these results are doubtful; see the notes after them.", "values": {"formation_energy_with_its_atom_put_in_its_element_eV": 10.21, "element_as": "Ge (space group Fd-3m)", "change_of_net_moment_muB": 0.0}, "structure": {"cell": {"a": 5.109, "c": 11.669}, "sites": [["Ba", "2b", 0, 0, 0.25], ["Ge", "2c", "1/3", "2/3", 0], ["Te", "2e", "2/3", "1/3", 0], ["O", "12l", 0.0039, 0.3885, 0.093]], "relaxed_in": "r²SCAN", "starting_structure": "a calculated one from the Open Quantum Materials Database"}, "ground_state": {"method": "r²SCAN", "program": "dft", "energy_above_hull_meV_per_atom": 0, "magnetic_order": "none"}, "notes_on_the_results": {"notes": ["Those differ slightly, which adds to the error of any difference between the runs, and can by itself fail a check.", "With no atom moved, it would take 13.91 eV in a run without spin, and perhaps far less with spin.", "Relaxing moves the nearest atoms: 6 O by between 0.83 Å inwards and 0.21 Å outwards. That counts only the distance from the site, and the whole move is up to 1.58 Å. The distances that shorten by 0.4 Å or more, to under 3.6 Å, are 2 O–O from 2.72 to 1.44 Å, 2 Ba–O from 3.63 to 3.11 Å, 1 Ba–O from 4.81 to 3.50 Å, 1 O–Te from 3.70 to 3.06 Å, 1 O–Te from 4.43 to 3.09 Å, 1 O–O from 3.79 to 2.85 Å and 1 more, which may include new bonds.", "The crystal's gap in r²SCAN is 3.86 eV, and the vacancy leaves 6.0 electrons in it, about 0.6 eV above the valence band (from 0.3 to 0.8 eV in this cell). Its empty levels lie down to about 0.1 eV under the conduction band, and further filled levels lie up to about 0.3 eV above the valence band.", "A learned potential (PET-OMat) gave DFT its first guess. It also pushed the atoms around this vacancy to look for other minima, and the lowest that it reached in that way led DFT to a higher form. Seven further starting structures for DFT had a new bond or two between the vacancy's anions, or one anion moved into the empty site. One of the second kind gave the lowest form. Also relaxed: the same site from a pushed guess, 0.31 eV higher (its largest move is O's 0.85 Å, its shortest new contact is O–O at 1.30 Å and its highest filled level lies about 0.3 eV above the valence band); the same site from a starting structure with bonded anions, 0.93 eV higher (its largest move is O's 2.04 Å, its shortest new contact is O–O at 1.28 Å and its highest filled level lies about 0.8 eV above the valence band); the same site from a starting structure with bonded anions, 1.30 eV higher (its largest move is O's 1.35 Å, its shortest new contact is O–O at 1.20 Å and its highest filled level lies about 1.1 eV above the valence band); the same site from a starting structure with bonded anions, 1.56 eV higher; the same site from the undistorted crystal, 1.80 eV higher; the same site from a starting structure with bonded anions, 1.87 eV higher; the same site from a starting structure with bonded anions, 2.18 eV higher."]}, "run_times": {"this_property": ["The learned potential PET-OMat, relaxations of a supercell with a vacancy (71 atoms, 1 defect position): 71 s on 16 vCPUs (Intel Xeon).", "r²SCAN relaxation in a fixed cell, 16 runs (2×2×2 k-mesh): from 15 s (71 atoms, 6 steps) to 67 s (71 atoms, spin-polarised, 12 steps) on 16 vCPUs, summing to 10 min.", "r²SCAN single point, 23 runs (71 atoms): from 15 s to 74 s (both of those: 2×2×2 k-mesh, spin-polarised) on 16 vCPUs, summing to 12 min.", "r²SCAN single point, 3 runs: from 7 s (18 atoms, 32 k-points) to 21 s (71 atoms, 2×2×2 k-mesh) on 4 vCPUs (AMD EPYC), summing to 38 s.", "r²SCAN single point, 5 runs (71 atoms, 2×2×2 k-mesh, spin-polarised): 1.8 to 3.8 min each on 16 vCPUs, summing to 15 min.", "r²SCAN single point (71 atoms, 2×2×2 k-mesh, spin-polarised): 14 min on 32 vCPUs (AMD EPYC).", "r²SCAN single point, with its SCF unconverged (71 atoms, 2×2×2 k-mesh, spin-polarised): 6.3 min on 16 vCPUs (AMD EPYC).", "Together these used 19 vCPU-hours.", "Its runs, timed or not, include those on the perfect crystal, but not any shared ones behind its element's energy."]}}